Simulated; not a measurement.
{"step": "MoHO2I* + H* → MoO2I* + H2*", "face": "Mo(110)", "about": "Part of a network of reactions for the thermal atomic layer deposition of Mo on itself. The slab was cut from the crystal at rev-vdW-DF2's lattice (a = 3.149 Å), and is 6.7 Å thick, with its lowest 50% of atoms held. In rev-vdW-DF2's tests of this slab with Cl, CO and an adatom, a finer k-mesh than the energies' moved an energy of adsorption by up to 0.03 eV (1.5%), a wider cell (where the site was the same) by 0.02 eV (0.8%), and more held layers by 0.02 eV (0.9%), where the percentages are of those energies' mean size. ", "method": "Plane-wave PAW DFT in our DFT code. rev-vdW-DF2 made the structures and vibrations, from starts that learned potentials proposed, and r²SCAN+rVV10, optB88-vdW and RPBE are single points on those structures. optB88-vdW is close kin to rev-vdW-DF2, so their agreement shows little, and RPBE has no dispersion, so it binds large fragments too weakly. A star marks what is adsorbed. Each fragment is alone in its cell on a clean face, where a film that grows is crowded and rough. Energies are electronic, with no zero-point energy unless they say so. The slab is Mo64, with its lowest 32 atoms held, in a cell of 1.12 nm² by 22.5 Å, with a dipole correction. Its k-mesh is 2×2 shifted for structures and 3×3 for energies, which are extrapolated from a Gaussian smearing of 0.2 eV. Each energy had a search for lower electronic states. rev-vdW-DF2's also tested for a magnet, and the other methods have spin only where it found one. Wavenumbers are with the slab held still, so by the reduced mass the stretch of a bond to one of its atoms is too low, by up to about half where that atom is much the lighter. Reactants and products are each at their lowest found, and apart, from runs that aren't among those timed here. For a metal complex that any cycle doses, a whole silane, H2, O2, O3 and N2O, that is only among the forms in which it lands from the gas. Atoms count as bonded within 1.22 times the sum of their covalent radii plus 0.1 Å, and hollows of different stacking aren't told apart.", "search": "The learned potential PET-MAD began 36 scans and 80 guesses with the bonds half made, and refined the lowest, which it also tried at 24 other places. Another learned potential climbed from 32 copies of the lowest tops. DFT tried 2 of the lowest paths, and a lower one may exist. Moves between sites and conformers are taken to be faster than the step. One calculator jumped between all these structures, which is the likely cause of any warning on its trajectory's energy.", "known_errors": ["Against 15 barriers of small molecules on Ru, Rh, Ir and NiAl, derived from measurements (three are those of functionals that match molecular beams, one of them RPBE), the mean absolute error was 0.41 eV (46% of the mean size) in rev-vdW-DF2, 0.50 (55%) in r²SCAN+rVV10, 0.35 (39%) in optB88-vdW and 0.16 (18%) in RPBE. On average rev-vdW-DF2 put the 7 from the gas 0.56 eV (77%) too low, the 5 splittings on the surface 0.29 eV (31%) too low and the 3 recombinations 0.28 eV (22%) too high. In rev-vdW-DF2, 29 differences between them of over 0.2 eV (0.87 on average) were 58% off, and 86% had the right sign. So rev-vdW-DF2 missed our pass mark (0.2 eV and 25%, with differences under 50% off and 85% right in sign). RPBE met it. Trends between faces are barely tested. No measured case had a halogen, a precursor or a large ligand, or was on Mo or a silicide.", "In all 26 whole reactions that were checked against tabulated enthalpies (of metal halides, carbonyls and RuO₄), all four methods put the way from the gaseous precursor to the film too far uphill, by a mean 1.6 to 1.9 eV a molecule (47% to 57% of the mean size). Their spread doesn't show this error, and how it's shared among the steps is unknown.", "A random 162 steps were searched again on PET-MAD alone, about three times as hard and from another seed. In rev-vdW-DF2 its top was over 0.1 eV lower (about 14% of a typical barrier) in 24, and that much higher in 11. Only 10 of the lower ones were converged saddles that lead to the products, and those were at most 0.5 eV lower.", "As a test of the program alone, VASP made r²SCAN+rVV10 single points on the same structures for 1099 steps of smaller fragments without spin. Its barriers differed from our DFT code's by a mean 0.004 eV (0.6% of their mean size), and by at most 0.03."], "outcome": "On the lowest proposed path DFT couldn't converge this step's saddle, so the barrier is only an estimate, which may be too high or too low. The top is no stationary point: DFT relaxed it with its reacting coordinates held where PET-MAD's path was highest, and with springs on any other bond within the adsorbate that was about to part. ", "reaction_energy_eV": {"rev-vdW-DF2": 0.75, "r²SCAN+rVV10": 0.89, "optB88-vdW": 0.72, "RPBE": 0.7, "range": "0.19 eV, 25% of their mean size (0.17 eV without RPBE)", "signs": "agree"}, "in_rev-vdW-DF2": {"apart": {"MoHO2I*": "Mo to 4 Mo; H to 2 Mo; I to 3 Mo; O to 3 Mo (×2)", "H*": "H to 3 Mo", "MoO2I*": "Mo to 4 Mo; I to 3 Mo; O to 3 Mo (×2)", "H2*": "H to 1 Mo (×2)"}, "at_the_top": {"bonds_to_the_slab_Å": {"Mo1–Mo(s)": [2.44, 2.47, 2.76, 2.98], "H2–Mo(s)": [1.83], "I3–Mo(s)": [2.9, 2.92, 3.19], "O4–Mo(s)": [2.13, 2.13, 2.16], "O5–Mo(s)": [2.11, 2.12, 2.25], "H6–Mo(s)": [1.82]}, "own_bonds_Å": {"Mo1–I3": 2.86, "Mo1–O4": 2.22, "Mo1–O5": 2.17}, "bader_charge_e": -2.35, "bader_charges_e": {"Mo1": 0.63, "H2": -0.16, "I3": -0.41, "O4": -1.11, "O5": -1.12, "H6": -0.18}, "work_function_eV": {"clean": 4.84, "with_it": 4.32}, "d_band_centre_of_the_bonded_atoms_when_clean_eV": -0.21, "largest_move_of_a_slab_atom_Å": 0.22, "wavenumbers_cm-1": "694i 78i 43 62 102 138 154 205 258 294 317 342 383 424 448 487 1566 1661"}}, "notes_on_the_results": {"doubts": ["MoO2I* is 0.47 eV higher in rev-vdW-DF2 in the lowest pose found with no bond past the usual limit."]}, "run_times": ["a search for a fragment's poses with the learned potential PET-MAD (69 atoms): 366 s on 16 vCPUs (AMD EPYC).", "a search for a step's saddles with the learned potential PET-MAD (70 atoms): 3,131 s on 16 vCPUs (Intel Xeon).", "rev-vdW-DF2 search for a saddle and its ends in our DFT code, with the learned potential PET-MAD choosing the steps, 2 runs (70 atoms): 2,468 to 4,339 s each on 16 vCPUs (AMD EPYC, Intel Xeon).", "rev-vdW-DF2 relaxation of a slab in our DFT code (64 atoms): 29 s on 16 vCPUs (AMD EPYC).", "rev-vdW-DF2 single point on a slab in our DFT code, with a search for lower electronic states, 3 runs (64 to 70 atoms): 19 to 290 s each on 16 vCPUs (AMD EPYC).", "r²SCAN+rVV10 single point on a slab in our DFT code, with a search for lower electronic states, 2 runs (64 to 70 atoms): 123 to 140 s each on 16 vCPUs (AMD EPYC).", "optB88-vdW single point on a slab in our DFT code, with a search for lower electronic states, 2 runs (64 to 70 atoms): 37 to 129 s each on 16 vCPUs (AMD EPYC, Intel Xeon).", "RPBE single point on a slab in our DFT code, with a search for lower electronic states, 2 runs (64 to 70 atoms): 32 to 51 s each on 16 vCPUs (AMD EPYC, Intel Xeon).", "searches for saddles and their ends with a learned potential, and not DFT (70 atoms): 21 s on one shared H100.", "rev-vdW-DF2 force constants of an adsorbate by finite differences in our DFT code (70 atoms): 689 s on 16 vCPUs (AMD EPYC)."]}